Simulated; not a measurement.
{"formula": "PbTiO3", "space_group": "P2/c", "property": "surface energy and band edges", "of": {"face": "(1 0 0)", "termination": "half a plane of Pb, with O at 1.26 Å beneath it as cut"}, "method": {"name": "r²SCAN on a slab, with HSE06 for the band edges that are marked so", "program": "dft", "known_error": "In our tests on ten faces, ionisation energies were on average 0.4 eV off in HSE06 and 0.8 in r²SCAN, and up to 1.1 and 1.7 too low (MgO), and seven faces' affinities 0.3 and 0.4 eV off on average, and up to 0.9 and 1.2; the surface energy is untested."}, "notes": ["The cut leaves half of one plane on each side, and a face that ends in a whole plane can have very different values.", "The cut breaks 12.9 Pb–O (2.25 to 2.49 Å) bonds per nm², for the two new faces together.", "The slab is bare and stoichiometric. A learned potential (PET-OMat) chose its cut and starting positions, from which r²SCAN relaxed it, with its middle held. A reconstruction may have been missed.", "The remaining notes are on the crystal's structure and ground state.", "In a wide-gap oxide of Ti, V, Nb, Ta, Mo or W, the gap in r²SCAN is typically 0 to 15% below the measured edge of absorption, by our tests.", "With spin–orbit coupling a gap in r²SCAN is usually too narrow, so it needn't be nearer the real one than the gap without."], "caution": "The crystal's structure or ground state is in some doubt; see the notes after the results.", "structure": {"cell": {"a": 5.68, "b": 5.169, "c": 6.022, "beta": 105.38}, "sites": [["Pb", "2e", 0, 0.2089, 0.25], ["Ti", "2f", 0.5, 0.706, 0.25], ["O", "2b", 0.5, 0.5, 0], ["O", "4g", 0.2293, 0.1032, 0.6521]], "relaxed_in": "r²SCAN", "starting_structure": "a calculated one from the Alexandria database", "slab": {"atoms": 40, "thickness_A": 21.9, "surface_cell": {"a": 5.17, "b": 6.02, "gamma": 90.0}}}, "values": {"surface_energy_J_per_m2": 0.59, "ionisation_energy_eV": 5.09, "electron_affinity_eV": 1.95, "ionisation_energy_hse06_eV": 5.48, "electron_affinity_hse06_eV": 1.59, "gap_at_face_eV": 3.14, "tensile_surface_stress_averaged_over_directions_N_per_m": 0.0, "outer_atoms_move_out_from_slab_middle_A": {"Pb": -0.51}}, "measured": ["Measured on PbTiO3 (P4mm): ionisation energy 6.9 eV (valence band maximum relative to vacuum)."], "ground_state": {"method": "r²SCAN", "program": "dft", "energy_above_hull_meV_per_atom": 52, "magnetic_order": "none"}, "notes_on_the_results": {"notes": ["The values leave out spin–orbit coupling, which takes the crystal's gap from 3.14 to 3.03 eV, and can move both band edges.", "The remaining notes are on the crystal's structure and ground state.", "The crystal's relaxation began in space group C2/c with 20 atoms in the primitive cell, and ended within 0.03 Å of the higher symmetry of space group P2/c.", "The crystal lies 52 meV per atom above another structure of this formula, a measured one (COD 2107521) in space group P4mm."]}, "run_times": {"this_property": ["The learned potential PET-OMat, first guess at the structure, which DFT may not use (10 atoms): 8 s on 4 vCPUs (AMD EPYC).", "The learned potential PET-OMat, screening and relaxations of candidate slabs, 3 runs (at most 128 atoms): from 65 s (1 face) to 9.7 min (13 faces) on 16 vCPUs (AMD EPYC), summing to 12 min.", "r²SCAN relaxation in a fixed cell, 6 runs (cell with vacuum): from 17 s (40 atoms, 12 k-points, 3 steps) to 75 s (40 atoms, 9 k-points, 9 steps) on 16 vCPUs, summing to 4.4 min.", "r²SCAN single point, 6 runs (cell with vacuum): from 14 s to 34 s (both of those: 40 atoms, 16 k-points) on 16 vCPUs, summing to 2.4 min.", "r²SCAN single point, 6 runs: from 9 s (10 atoms, 80 k-points) to 33 s (30 atoms, 6 k-points, cell with vacuum) on 4 vCPUs (Intel Xeon), summing to 2.0 min.", "r²SCAN single point with band energies, 3 runs (cell with vacuum): from 39 s to 58 s (both of those: 40 atoms, 16 k-points, bands at 29 k-points) on 16 vCPUs (Intel Xeon), summing to 2.4 min.", "r²SCAN single point with band energies, 2 runs (10 atoms, bands at 1 k-point): 6 s (30 k-points) and 7 s (40 k-points) on 4 vCPUs (Intel Xeon).", "HSE06 single point with band energies (10 atoms, 30 k-points, bands at 3 k-points): 13 s on 16 vCPUs (AMD EPYC).", "HSE06 single point, 3 runs (30 atoms, cell with vacuum): from 28 s (4 k-points) to 75 s (6 k-points) on 16 vCPUs (Intel Xeon), summing to 2.5 min.", "Together these used 6.5 vCPU-hours.", "These runs were for 3 cuts of its faces together."]}}